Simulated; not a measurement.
{"material": "CaRh2Ge2", "structure_type": "space group I4/mmm", "space_group": "I4/mmm (139)", "method": "Plane-wave PAW DFT, on a perfect, fully ordered crystal. r²SCAN, PBEsol and RPBE each relaxed it at 0 K within its space group, and searched its primitive cell for a lower electronic or magnetic state. Each keeps its own lattice. The main method is r²SCAN, whose lattice and moments any further method takes, with no such search. Spin–orbit coupling is left out unless it's named. The linearised Boltzmann equation was solved with harmonic phonons and their couplings from density-functional perturbation theory. It leaves out thermal expansion, anharmonicity, defects, and scattering by other electrons or by spins. A mean resistivity is that of the mean conductivity. A mean free path is the Fermi surface's ρλ over the resistivity, unless it's weighted by the current.", "lab_check": "This method missed its lab check. At room temperature the main method differed from the measured phonon-limited resistivities of 10 compounds by a factor of 1.6 on average (7 too low). Studies of one compound can differ by 70%. It differed from 16 less certain values, most of which include defects' resistance, by a factor of 1.9 on average (15 too low).", "conventional_cell_by_method": {"r²SCAN": {"a_A": 4.142, "c_A": 10.4095}, "PBEsol": {"a_A": 4.1169, "c_A": 10.3493}, "RPBE": {"a_A": 4.2128, "c_A": 10.5788}}, "primitive_cell_in_r²SCAN": {"vectors_A": [[-2.071, 2.071, 5.2047], [2.071, -2.071, 5.2047], [2.071, 2.071, -5.2047]], "fractional_sites": [["Ca", 0.0, 0.0, 0.0], ["Rh", 0.75, 0.25, 0.5], ["Rh", 0.25, 0.75, 0.5], ["Ge", 0.3734, 0.3734, 0.0], ["Ge", 0.6266, 0.6266, 0.0]]}, "by_method": {"r²SCAN": {"resistivity_uohm_cm": {"295 K": {"along a": 16.8, "along c": 8.78, "mean": 12.9}, "373 K": {"along a": 21.6, "along c": 11.4, "mean": 16.6}, "673 K": {"along a": 39.8, "along c": 21.2, "mean": 30.8}}, "at_295_K": {"mean_free_path_nm": {"along a": 12.9, "along c": 16.3}, "current_weighted_mean_free_path_nm": {"along a": 13.9, "along c": 16.6}}, "on_the_0_K_Fermi_surface": {"electron_phonon_coupling": 0.213, "transport_coupling": {"along a": 0.221, "along c": 0.214}, "log_mean_phonon_meV": 17.5, "squared_plasma_energy_eV2": {"along a": 14.6, "along c": 27.6}}}, "PBEsol": {"resistivity_uohm_cm": {"295 K": {"along a": 17.2, "along c": 8.76, "mean": 13.0}, "373 K": {"along a": 22.2, "along c": 11.3, "mean": 16.8}, "673 K": {"along a": 40.9, "along c": 21.2, "mean": 31.2}}, "at_295_K": {"mean_free_path_nm": {"along a": 12.4, "along c": 15.4}, "current_weighted_mean_free_path_nm": {"along a": 13.5, "along c": 15.8}}, "on_the_0_K_Fermi_surface": {"electron_phonon_coupling": 0.21, "transport_coupling": {"along a": 0.218, "along c": 0.211}, "log_mean_phonon_meV": 17.3, "squared_plasma_energy_eV2": {"along a": 14.1, "along c": 27.3}}}, "RPBE": {"resistivity_uohm_cm": {"295 K": {"along a": 18.6, "along c": 10.3, "mean": 14.6}, "373 K": {"along a": 24.0, "along c": 13.2, "mean": 18.9}, "673 K": {"along a": 44.8, "along c": 24.7, "mean": 35.2}}, "at_295_K": {"mean_free_path_nm": {"along a": 11.6, "along c": 14.3}, "current_weighted_mean_free_path_nm": {"along a": 12.5, "along c": 14.6}}, "on_the_0_K_Fermi_surface": {"electron_phonon_coupling": 0.215, "transport_coupling": {"along a": 0.222, "along c": 0.222}, "log_mean_phonon_meV": 16.0, "squared_plasma_energy_eV2": {"along a": 13.2, "along c": 24.5}}}, "r²SCAN with spin–orbit coupling": {"resistivity_uohm_cm": {"295 K": {"along a": 16.9, "along c": 8.95, "mean": 13.1}, "373 K": {"along a": 21.8, "along c": 11.6, "mean": 16.8}, "673 K": {"along a": 40.0, "along c": 21.6, "mean": 31.2}}, "at_295_K": {"mean_free_path_nm": {"along a": 12.8, "along c": 16.1}, "current_weighted_mean_free_path_nm": {"along a": 13.8, "along c": 16.4}}, "on_the_0_K_Fermi_surface": {"electron_phonon_coupling": 0.212, "transport_coupling": {"along a": 0.222, "along c": 0.214}, "log_mean_phonon_meV": 17.5, "squared_plasma_energy_eV2": {"along a": 14.5, "along c": 27.1}}}}, "mean_resistivity_at_295_K": {"range_across_methods_as_percent_of_their_mean": 13.0, "over_copper's_in_the_same_functional": {"r²SCAN": 7.77, "PBEsol": 8.04, "RPBE": 7.84, "r²SCAN with spin–orbit coupling": 7.87}}, "convergence_in_r²SCAN_at_295_K": {"meshes": {"electrons": [20, 20, 20], "phonons": [4, 4, 4], "scattering": [16, 16, 16]}, "compared_with": "only a scattering mesh of half the divisions", "largest_change_of_the_resistivity_along_an_axis_percent": -0.3}, "run_times": ["r²SCAN relaxation of the crystal, with a search for lower electronic states, in the DFT code (5 atoms): 194 s on 32 vCPUs (AMD EPYC).", "PBEsol relaxation of the crystal, with a search for lower electronic states, in the DFT code (5 atoms): 293 s on 32 vCPUs (AMD EPYC 9755).", "RPBE relaxation of the crystal, with a search for lower electronic states, in the DFT code (5 atoms): 240 s on 32 vCPUs (AMD EPYC 9755).", "r²SCAN phonons and phonon-limited resistivity, in the DFT code, 2 runs (5 atoms): 1,420 to 1,427 s each on 32 vCPUs (AMD EPYC).", "PBEsol phonons and phonon-limited resistivity, in the DFT code, 2 runs (5 atoms): 1,554 to 1,585 s each on 32 vCPUs (AMD EPYC 9755).", "RPBE phonons and phonon-limited resistivity, in the DFT code (5 atoms): 993 s on 32 vCPUs (Intel Xeon).", "r²SCAN with spin–orbit coupling phonons and phonon-limited resistivity, in the DFT code (5 atoms): 20,559 s on 32 vCPUs (Intel Xeon).", "RPBE phonons and phonon-limited resistivity, in the DFT code (5 atoms): 96 s on one H100.", "r²SCAN with spin–orbit coupling phonons and phonon-limited resistivity, in the DFT code (5 atoms): 530 s on one H100."]}